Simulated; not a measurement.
{"property": "charge levels of a point defect", "host": "zinc-blende GaAs", "formula": "GaAs", "space_group": "F-43m", "defect": "Cu on a site of Ga", "symbol": "Cu_Ga", "method": "The defects' values and the gaps are calculated by DFT, and not measured. The main ones are the hybrid HSE06's, with r²SCAN's beside them where those were obtained. The program is the DFT code (and for some runs version 0.2.0), a plane-wave PAW code, at 420 eV, with one mean-value k-point in each supercell. In every functional the cell is held at r²SCAN's lattice, and the host's sites and the distances between them are r²SCAN's. At each charge r²SCAN relaxed many starts in the small cell (sites, bonds made or broken, spins and random moves), and the best of those in the main cell. HSE06 then relaxed the best few at the charges that might be stable, with further starts where a carrier might settle on one atom. In the main cell the lowest states' energies add r²SCAN's change from that k-point to a 2×2×2 mesh. Charged cells have Kumagai and Oba's correction (Phys. Rev. B 89, 195205), by our own code, with the static permittivity. Band edges are the perfect crystal's in the same functional, a hybrid's from a coarse mesh plus r²SCAN's change to a fine one, and they aren't shifted to the measured gap. As a check of the size, r²SCAN's lowest structures were relaxed again in the large cell. There is no spin–orbit coupling, dispersion term or vibrational energy. Each run's spin is collinear and fixed. Open shells with no net spin were tried only on dangling bonds in a covalent crystal, or where some moments had turned over by themselves. Holes on separate anions were mostly tried only with parallel spins, so their net spin is undecided.", "known_error": "Against 60 measured levels of pairs, most of them in Si and none a deep one in an oxide, this method's HSE06 missed by 0.09 eV on average and by at most 0.42, so close levels or spins may be in the wrong order, and 14 of the 60 came out metastable or at or beyond a band's edge. Against 18 measured binding energies HSE06 missed by 0.21 eV on average and by at most 0.74, nearly always binding too strongly. Other functionals' values weren't checked against measurements. Levels in wide-gap oxides and nitrides are probably less sure, since they move with the share of exact exchange. The large cell moved about 95% of r²SCAN's levels and bindings by 0.09 eV or less, though it tends to move a layered host's further. Searching 61 defects again, with three times the random moves, found a lower state in HSE06 for 5 of them, by 0.2 to 0.5 eV, and at 7 of 183 stable charges.", "definitions": "Each charge has the lowest sites, shape and spin that were found for it, so a level may join states on unlike sites. Levels are thermodynamic. Stable charges, structures and unlabelled values are HSE06's. A level at or just beyond an edge is of a localised state, and may lie inside the real gap, above all where HSE06's is too narrow. Another functional's values are for the same charges, from its own valence band, and may lie outside its own gap. They're left out where no such state was obtained in it, or its lowest isn't counted. A state isn't counted if a carrier has over 30% of its weight spread on the far half of the atoms, so shallow, hydrogen-like levels are missing, and such a donor or acceptor shows as charged across the gap. Nor is one in which the host breaks down at an extreme charge, by joining its anions with more holes than the parts bring or by further atoms leaving their sites, though most that have a milder charge's shape do count, as do most pairs with v_O at +2. Such states weren't searched in full. A state's energy is its cell's less the perfect cell's, with its electrons exchanged at the valence band's top and no reservoir for its atoms. Its nearest atoms are in Å from its middle. An atom's moment is the spin in its share of the cell, which can be a neighbour's dangling bond's. A small v is a vacancy.", "notes_with_values_in_HSE06_unless_they_name_another_method": [], "band_gap_eV": {"HSE06": 1.35, "r2SCAN": 0.96}, "stable_charges_in_HSE06": [0, -1, -2], "charge_transition_levels": [{"transition": "(0/-1)", "above_valence_band_eV": {"HSE06": 0.18, "r2SCAN": 0.16, "r2SCAN_in_the_large_cell": 0.14}, "below_conduction_band_in_HSE06_eV": 1.17}, {"transition": "(-1/-2)", "above_valence_band_eV": {"HSE06": 0.49, "r2SCAN": 0.42, "r2SCAN_in_the_large_cell": 0.42}, "below_conduction_band_in_HSE06_eV": 0.86}], "states": [{"method": "HSE06, with r²SCAN's change to the finer mesh in its energy", "charge": 0, "stable_for_fermi_levels_eV": [0.0, 0.18], "net_spin_μB": 2, "structure": "One Cu lies on a 4-fold site of Ga, with 4 As at 2.35 to 2.40 Å. Its largest moments, in μB, are 0.29 on Cu, 0.21 on As, 0.21 on As and 0.21 on As.", "energy_eV": {"HSE06": -2838.331}, "of_which_Kumagai_Oba_correction_eV": 0, "nearest_atoms": ["Cu 0.00 0.00 0.00", "As -1.36 1.36 -1.36", "As 1.42 -1.42 -1.32", "As -1.32 -1.42 1.42", "As 1.42 1.32 1.42"]}, {"method": "HSE06, with r²SCAN's change to the finer mesh in its energy", "charge": -1, "stable_for_fermi_levels_eV": [0.18, 0.49], "net_spin_μB": 1, "structure": "One Cu lies on a 4-fold site of Ga, with 4 As at 2.37 to 2.40 Å. Its largest moments, in μB, are 0.23 on Cu and 0.21 on As.", "energy_eV": {"HSE06": -2838.152}, "of_which_Kumagai_Oba_correction_eV": 0.101, "nearest_atoms": ["Cu 0.00 0.00 0.00", "As -1.35 -1.32 1.43", "As 1.45 -1.31 -1.35", "As -1.35 1.40 -1.36", "As 1.42 1.36 1.39"]}, {"method": "HSE06, with r²SCAN's change to the finer mesh in its energy", "charge": -2, "stable_for_fermi_levels_eV": [0.49, 1.35], "net_spin_μB": 0, "structure": "One Cu lies on a 4-fold site of Ga, with 4 As at 2.37 Å.", "energy_eV": {"HSE06": -2837.663}, "of_which_Kumagai_Oba_correction_eV": 0.362, "nearest_atoms": ["Cu 0.00 0.00 0.00", "As -1.37 1.37 -1.36", "As 1.36 -1.36 -1.37", "As 1.36 1.37 1.36", "As -1.37 -1.36 1.36"]}], "search": {"charges_tried": [-4, -3, -2, -1, 0, 1, 2, 3, 4], "r2SCAN_relaxations_in_the_small_cell": 344, "r2SCAN_relaxations_in_the_main_cell": 12, "HSE06_relaxations": 6}, "host_crystal": {"lattice": "relaxed in r²SCAN", "primitive_cell_Å": ["2.8335 -2.8335 0.0000", "-2.8335 0.0000 -2.8333", "2.8335 2.8335 0.0000"], "atoms_Å": ["Ga 0.0000 0.0000 0.0000", "As 1.4167 -1.4167 -1.4167"], "static_permittivity_in_r2SCAN_xx_yy_zz": [13.6, 13.6, 13.6], "supercells": {"small": {"atoms": 64, "nearest_image_Å": 11.3}, "main": {"atoms": 216, "nearest_image_Å": 17.0, "matrix": [[3, 6, 3], [3, 0, 3], [3, 0, -3]], "k_point": [0.23, -0.23, -0.25]}, "large": {"atoms": 440, "nearest_image_Å": 23.7}}}, "run_times": ["search of many r²SCAN relaxations, four at a time, in the small cell, 9 runs (64 atoms): 421 to 1,618 s each on 16 vCPUs (AMD EPYC).", "r²SCAN relaxation, in the main cell: 72 s on 32 vCPUs (AMD EPYC).", "r²SCAN relaxation, in the main cell, 11 runs: 6 to 13 s each on one H100.", "HSE06 band edges, in the primitive cell (2 atoms): 15 s on 32 vCPUs (AMD EPYC).", "r²SCAN band edges, in the primitive cell, 2 runs (2 atoms): 6 to 25 s each on 32 vCPUs (AMD EPYC).", "HSE06 relaxation, in the main cell, 7 runs: 16 to 75 s each on one H100.", "r²SCAN relaxation, in the main cell: 382 s on 16 vCPUs (AMD EPYC).", "r²SCAN single point, in the main cell on 2×2×2 k-points: 273 s on 32 vCPUs (AMD EPYC).", "r²SCAN single point, in the main cell on 2×2×2 k-points, 9 runs: 10 to 22 s each on one H100.", "r²SCAN single point, in the main cell on 2×2×2 k-points, which ended unfinished: 569 s on 16 vCPUs (AMD EPYC).", "r²SCAN run in the DFT code that was repeated with more memory: 838 s on 60 vCPUs (Intel Xeon).", "r²SCAN single point, in the main cell, 4 runs: 5 to 9 s each on one H100.", "r²SCAN relaxation, in the large cell, 5 runs: 14 to 58 s each on one H100."]}